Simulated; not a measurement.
{"formula": "Ag6AlSn", "space_group": "P4/mmm", "property": "relaxed structure and formation energy", "method": {"name": "r²SCAN", "program": "dft", "known_error": "On alloys and other crystals with few anions or none in our tests, it missed measured formation enthalpies by 0.05 eV per atom and volumes by 1.5% on average. Its competing phases and elements may have used any of our builds. Put on one zero, their energies agreed within 0.13 meV per atom in nine of ten, but about one magnetic run in fifty ended in another state."}, "notes": ["A learned potential took the relaxation's first steps, and DFT finished it. No distortion of lower symmetry was looked for, except any that an order of spins or orbitals brings, so the crystal may be unstable against one.", "The values with spin–orbit coupling rest on a further run, with no atom moved. All the others leave it out.", "The hull is built from a list of measured and predicted phases of these elements, in the same method. Most of those were relaxed by a learned potential and then loosely by DFT, which in a few left the potential's cell as it was.", "In our tests the cohesive energies of 22 transition metals missed by 0.4 eV per atom on average, and a compound carries its elements' errors in proportion.", "The states at the Fermi level are averaged over about 0.1 eV.", "A label such as Ag1 counts that element's sites, in the structure's order.", "The formation energy is relative to fcc Ag, fcc Al and grey Sn.", "Our list of phases has no other structure of this formula, so none was compared.", "r²SCAN puts grey tin, the reference for Sn, about 0.1 eV per atom too far below white tin, the metal (against the real difference in Mehl et al., arXiv:2010.07168). So a metal's formation energy can be about 0.1 eV too high for each Sn atom, as our fit to measured intermetallics also finds, with a wide scatter. That changes its energy above the hull only where elemental Sn is a competing phase."], "values": {"formation_energy_eV_per_atom": 0.017, "energy_above_hull_meV_per_atom": 56, "cohesive_energy_eV_per_atom": 2.99, "band_gap_eV": 0.0, "states_at_fermi_level_per_eV_per_atom": 0.29, "unenhanced_sommerfeld_coefficient_mJ_per_K2_per_mol_of_atoms": 0.68, "density_g_per_cm3": 9.28, "volume_Å3_per_atom": 17.73, "magnetic_order": "none", "formation_energy_with_spin_orbit_eV_per_atom": 0.017, "band_gap_with_spin_orbit_eV": 0.0, "states_at_fermi_level_with_spin_orbit_per_eV_per_atom": 0.29, "dimensions_of_bonding": 3, "is_polar": false, "nearest_neighbours_Å": {"Ag–Ag": 2.86, "Ag–Al": 2.86, "Ag–Sn": 2.92}, "neighbours": {"Ag1": "8 Ag at 2.86 Å and 4 Al at 2.92 Å [cuboctahedron]", "Ag2": "4 Sn at 2.92 Å and 8 Ag at 3.00 Å [cuboctahedron]", "Ag3": "8 Ag (2 at 2.86, 4 at 2.92 and 2 at 3.00 Å), 2 Al at 2.86 Å and 2 Sn at 3.00 Å [cuboctahedron]", "Al": "12 Ag (8 at 2.86 and 4 at 2.92 Å) [cuboctahedron]", "Sn": "12 Ag (4 at 2.92 and 8 at 3.00 Å) [cuboctahedron]"}, "lowest_mixture_of_other_formulas": [{"formula": "Ag4Al", "space_group": "P2_13", "share_of_atoms": 0.625, "formation_energy_eV_per_atom": -0.062, "structure_is_by_analogy": true}, {"formula": "Ag", "share_of_atoms": 0.25}, {"formula": "Sn", "share_of_atoms": 0.125}], "energy_above_that_mixture_meV_per_atom": 56}, "structure": {"cell": {"a": 4.133, "c": 8.303}, "sites": [["Ag", "1a", 0, 0, 0], ["Ag", "1b", 0, 0, 0.5], ["Ag", "4i", 0, 0.5, 0.2375], ["Al", "1c", 0.5, 0.5, 0], ["Sn", "1d", 0.5, 0.5, 0.5]], "relaxed_in": "r²SCAN", "before_relaxation": {"source": "a calculated one from the Alexandria database", "space_group": "P4/mmm", "cell": {"a": 4.219, "c": 8.238}, "sites": [["Ag", "1a", 0, 0, 0], ["Ag", "1b", 0, 0, 0.5], ["Ag", "4i", 0, 0.5, 0.2372], ["Al", "1c", 0.5, 0.5, 0], ["Sn", "1d", 0.5, 0.5, 0.5]]}}, "notes_on_the_results": {"notes": ["No lower state came from starting with parallel spins."]}, "run_times": {"relaxation_and_ground_state": ["The learned potential PET-MAD, first guess at the structure, which DFT may not use (8 atoms): 14 s on 4 vCPUs (AMD EPYC).", "r²SCAN single point, 5 runs (8 atoms): from 7 s (216 k-points, light settings) to 13 s (576 k-points) on 4 vCPUs (AMD EPYC), summing to 50 s.", "r²SCAN relaxation (8 atoms, 294 k-points, 7 steps): 24 s on 4 vCPUs (AMD EPYC).", "r²SCAN relaxation (8 atoms, 576 k-points, 5 steps): 9 s on 16 vCPUs (AMD EPYC).", "r²SCAN single point with band energies (8 atoms, 294 k-points, bands at 160 k-points): 18 s on 4 vCPUs (AMD EPYC).", "r²SCAN single point with density of states (8 atoms, 128 k-points, 1,024-point k-mesh for the density of states): 15 s on 4 vCPUs (AMD EPYC).", "r²SCAN+SOC single point with density of states (8 atoms, 128 k-points, 1,024-point k-mesh for the density of states): 19 s on 16 vCPUs (AMD EPYC).", "Together these used 16 vCPU-minutes."]}}